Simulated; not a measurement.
{"property": "capture of carriers at a defect's level", "host": "Hf₀.₅Zr₀.₅O₂ in hafnia's polar orthorhombic form, with Hf and Zr in alternate (001) planes", "formula": "HfZrO4", "space_group": "Pc", "defect": "Al on a site of Zr next to Y on a site of Zr", "symbol": "Al_Zr–Y_Zr", "level": "(0/-1)", "series": ["Capture at the levels of Al_Zr–Y_Zr in Hf₀.₅Zr₀.₅O₂ in hafnia's polar orthorhombic form, with Hf and Zr in alternate (001) planes", "Capture at the (0/-1) level of Al_Zr in Hf₀.₅Zr₀.₅O₂ in hafnia's polar orthorhombic form, with Hf and Zr in alternate (001) planes, alone and with a neighbouring defect", "Capture at the (0/-1) level of Y_Zr in Hf₀.₅Zr₀.₅O₂ in hafnia's polar orthorhombic form, with Hf and Zr in alternate (001) planes, alone and with a neighbouring defect"], "method": "Every value is calculated by DFT, and not measured, in our plane-wave PAW DFT code. Each is under its method's name: the screened hybrid HSE06; DD-r²SCAN, which is r²SCAN with a share of 1/ε∞ = 0.205 of unscreened exact exchange; the middle-range hybrid HISS; or plain r²SCAN, whose gap is too narrow. The cell has 144 sites, on r²SCAN's lattice, with one mean-value k-point and smooth cutoffs centred on 510 eV (HSE06 and HISS) and 540 eV (DD-r²SCAN and r²SCAN). Each charge's start came from a search of many sites, shapes and spins in r²SCAN and HSE06, on an earlier build. HSE06 relaxed those starts. To find two states that a downhill path joins, one charge's structure is then given the other charge and relaxed. Each method relaxed both states at those spins, and followed each along the line through the minima, with closed shells kept unpolarised. Lower electronic states were searched for at both minima's structures, and not at the other points. The points take a looser SCF tolerance than the default, which moved a test's energy by under 0.2 meV. Where the carrier leaves its orbital on the defect, the difference of the two curves is extended as a straight line. Levels have Kumagai and Oba's correction (Phys. Rev. B 89, 195205), and count from that method's own band edges. The ions beyond the cell are added, as a second vibration that a point charge displaces, to the relaxation energies, Huang–Rhys factors, light, barriers and cross-sections. Cross-sections follow Alkauskas, Yan and Van de Walle (Phys. Rev. B 90, 075202), on each method's anharmonic curves. All take HSE06's electron–phonon coupling with the bands within 26 meV of the edge, uncorrected for the cell's charge, and a point charge's Sommerfeld factor at HSE06's harmonic mean mass. That analysis is by our own code. There is no spin–orbit coupling, dispersion term, vibrational entropy or narrowing of the gap by vibrations.", "lab_check": {"result": "This kind missed most of the marks that were set before it was compared with measurements. Only its levels passed. The figures are HSE06's, mostly for Si, Ge and GaN, and no gate oxide or silicon nitride was checked.", "levels": "Passed in HSE06 and DD-r²SCAN, and missed in the other two. 55 of 57 were found, and missed by 0.13 eV on average (10% of the gap), and by up to 0.67. DD-r²SCAN's missed by 0.13, HISS's by 0.18 and r²SCAN's by 0.28. Differences within a host missed by 0.14 eV, which is 90% of their mean size, though those over 0.2 eV had the right sign in 93% of pairs. The only three in oxides (Ga₂O₃ and ZnO) were all about 0.4 eV too shallow (34 to 71% of their depth). HSE06's gaps of GaN and AlN are 8% too narrow, and the other hybrids' 5 to 16% too wide. Oxides' gaps may be further off.", "relaxation_energies": "Missed. 20 were too large by 0.17 eV on average (53% of the measured mean), as an offset and not a factor, and the other hybrids' were larger still. In GaN about 0.07 eV of that comes from how the measured ones are defined. Changes within a host were good to 28%, and those over 0.1 eV had the right sign in 96% of pairs. Ten phonon energies were 37% too low, largely as they leave out the ions beyond the cell.", "light": "Missed. All 16 energies were too low, by 0.45 eV on average (17%; DD-r²SCAN's missed by 12% and HISS's by 11%) and by up to 1.3 in ZnO, though changes over 0.2 eV within a host all had the right sign. Ten widths in GaN were within 11% on average, but their order was unreliable.", "cross_sections": "Missed badly. 30 of 44 got a value. The 16 that release under three times their relaxation energy were off by a median factor of 10, and by up to 10⁵. The other 14 were off by a median factor of about 6,000, and by up to 10¹⁰ or more, nearly all too low, as were all 7 at attractive centres.", "barriers": "Missed. The cross-sections' own had a value for only 11, which missed by 0.02 eV on average, or as much as their size. Of the 16 classical barriers on the curves, 8 were under 0.1 eV, and the rest were 0.12 to 2.3 eV. So a high barrier or a small cross-section here doesn't show that the real capture is slow."}, "known_error": "A random sample, of 69 levels of 25 defects, was repeated in HSE06 in a cell about twice as large, at one k-point. In gaps over 2 eV the levels moved by 0.3% of the gap on average, the relaxation energies by 1.5% of their mean and the barriers by 5% of theirs. In narrower gaps those were 1.3%, 7% and 27%, the last mostly in a few cases. Cross-sections typically moved under twofold, but at worst by over 10⁵ (in Ge). By the later, fuller set of those repeats, about one in nine distances between the minima, and one in seven Huang–Rhys factors, moved by 10% or more. Searching 26 crossings in all coordinates changed their barriers by about 20% of their mean, and lowered 5 by over 0.1 eV. In a small cell, VASP's HSE06 repeated 172 sums of the two relaxation energies to 0.3% of their mean in the wider gaps, and to 0.5% in the narrower. In one more it ended in another electronic state, and was 55% higher. A barrier that rests on an extended curve is rough. Searching 61 defects again, with three times the random moves, found a lower state at 7 of their 183 stable charges (4%).", "definitions": "Q is the mass-weighted distance along the straight line from the higher charge's minimum (x = 0) to the lower's (x = 1). A charge's relaxation energy is its energy at the other's structure above its own minimum. Its phonon energy is from the cell's curvature along Q about that minimum, and its Huang–Rhys factor counts the phonons in its relaxation. A barrier on the curves is the least classical energy at which the two states meet, with the carrier at its band's edge. Tunnelling or a crossing off the line can make a real activation energy far lower, and a repulsive centre's field adds to it. Marcus's is (released − λ)²/4λ, for the mean relaxation energy λ, where the two are within twofold. A capture is inverted if it releases more than the final charge's relaxation energy. Light's energies are vertical ones, between the level and that band's edge. They're given where they lie in the gap and both charges keep the carrier on the defect, and don't show that it glows. A width is at half height, for a Gaussian. It takes one vibration along the line for all those in the cell, and so is narrower than they would give wherever soft and stiff ones both take part. A cross-section is for direct capture by many phonons alone, into one final structure, and is the coefficient over √(3kT/m), with the density-of-states mass. It leaves out capture through excited or hydrogen-like states, other vibrations, Auger capture and light, so a real one can be far larger. The carrier is taken to be in its band, though many oxides trap holes by themselves. A host's atom between the sites, with an empty site beside it, has sometimes just swung aside by about 1 Å, with its bonds whole. A small v is a vacancy.", "notes_with_values_in_HSE06_unless_they_name_another_method": ["In this host HSE06 traps a hole with no defect, about 0.35 eV from its band's edge. So a defect binds one only by as much as its level is deeper than that.", "Some of these results are doubtful; see the notes after them."], "band_gap_eV": {"HSE06": 5.62, "DD-r²SCAN": 6.33, "HISS": 6.49, "r²SCAN": 4.47}, "level_above_valence_band_eV": {"HSE06": 1.67, "DD-r²SCAN": 1.78, "HISS": 2.19, "r²SCAN": 0.59}, "distance_between_the_minima_u½Å": {"HSE06": 4.19, "DD-r²SCAN": 4.49, "HISS": 4.77, "r²SCAN": 4.01}, "longest_move_of_an_atom_Å": {"HSE06": 0.66, "DD-r²SCAN": 0.7, "HISS": 0.76, "r²SCAN": 0.6}, "part_of_each_relaxation_energy_from_ions_beyond_the_cell_eV": 0.29, "states": [{"charge": 0, "net_spin_μB": 0, "structure_in_HSE06": "One Al lies 0.47 Å from a 7-fold site of Zr, with 6 O at 1.83 to 2.22 Å. One Y lies on a 7-fold site of Zr, with 7 O at 2.13 to 2.98 Å. Those two atoms are 4.14 Å apart. Of the host's other atoms, these have drawn together: O–O from 2.73 to 1.47 Å.", "relaxation_energy_eV": {"HSE06": 2.64, "DD-r²SCAN": 2.79, "HISS": 3.65, "r²SCAN": 1.36}, "phonon_energy_meV": {"HSE06": 71, "DD-r²SCAN": 73, "HISS": 80, "r²SCAN": 64}, "Huang_Rhys_factor": {"HSE06": 37.0, "DD-r²SCAN": 38.0, "HISS": 46.0, "r²SCAN": 20.0}}, {"charge": -1, "net_spin_μB": 1, "structure_in_HSE06": "One Al lies 0.36 Å from a 7-fold site of Zr, with 6 O at 1.91 to 2.01 Å. One Y lies on a 7-fold site of Zr, with 8 O at 2.14 to 3.04 Å. Those two atoms are 3.98 Å apart.", "relaxation_is_a_rough_one_from_an_extended_curve_in": "HSE06, HISS and r²SCAN", "relaxation_energy_eV": {"HSE06": 4.2, "DD-r²SCAN": 4.25, "HISS": 4.77, "r²SCAN": 3.86}, "phonon_energy_meV": {"HSE06": 30, "DD-r²SCAN": 31, "HISS": 33, "r²SCAN": 32}, "Huang_Rhys_factor": {"HSE06": 130.0, "DD-r²SCAN": 130.0, "HISS": 140.0, "r²SCAN": 110.0}}], "electron_capture": {"reaction": "Al_Zr–Y_Zr(0) + e⁻ → Al_Zr–Y_Zr(-1)", "centre": "neutral", "energy_released_eV": {"HSE06": 3.95, "DD-r²SCAN": 4.55, "HISS": 4.31, "r²SCAN": 3.88}, "barrier_rests_on_an_extended_curve_in": "HSE06, DD-r²SCAN, HISS and r²SCAN", "barrier_on_the_curves_eV": {"HSE06": 0.01, "DD-r²SCAN": 0.0, "HISS": 0.02, "r²SCAN": 0.0}, "Marcus's_barrier_eV": {"HSE06": 0.02, "DD-r²SCAN": 0.08, "HISS": 0.0}, "emitted_light_eV": {"DD-r²SCAN": 0.31}, "no_cross_section": "No usable electron–phonon coupling was obtained."}, "hole_capture": {"reaction": "Al_Zr–Y_Zr(-1) + h⁺ → Al_Zr–Y_Zr(0)", "centre": "attractive", "energy_released_eV": {"HSE06": 1.67, "DD-r²SCAN": 1.78, "HISS": 2.19, "r²SCAN": 0.59}, "Marcus's_barrier_eV": {"HSE06": 0.22, "DD-r²SCAN": 0.22, "HISS": 0.24}, "absorbed_light_that_frees_the_carrier_eV": {"DD-r²SCAN": 6.02}, "no_cross_section": "No usable electron–phonon coupling was obtained."}, "agreement_between_methods": {"the_level_lies": {"in the gap's lower half": "HSE06, DD-r²SCAN, HISS and r²SCAN"}, "the_lower_barrier_on_the_curves_is": {"the electron's": "HSE06, DD-r²SCAN, HISS and r²SCAN"}, "the_electron's_capture_is": {"not inverted": "HSE06 and HISS", "inverted": "DD-r²SCAN and r²SCAN"}, "the_hole's_capture_is": {"not inverted": "HSE06, DD-r²SCAN, HISS and r²SCAN"}, "range_of_λ_among_the_hybrids_as_percent_of_its_mean": 21}, "atoms_in_HSE06": {"orbital_that_takes_the_carrier": "By Löwdin's projections at x = 0.5 and one k-point, which can make like atoms differ, it has 47% on O3 (mostly p) and 37% on O8 (mostly p), and 2% on the half of the atoms that is furthest from the defect.", "bonds_and_near_distances_that_change_most_Å_from_0_to_-1": ["O8–O3 1.467 → 2.323", "O3–Y1 3.235 → 2.567", "O8–Hf1 2.979 → 3.245", "O8–Al1 2.224 → 1.993", "Zr1–O8 2.187 → 2.057", "O1–Al1 1.831 → 1.946"], "columns": "atom | place at x = 0, in Å from the defect's middle | move to x = 1, in Å | moments at x = 0 and 1, in μB | Bader charges likewise", "nearest_atoms": ["Al1 | -1.47 1.45 0.13 | -0.06 -0.17 -0.10 | 0.00 0.01 | 2.58 2.59", "Y1 | 1.47 -1.45 -0.13 | -0.07 0.03 -0.02 | 0.00 0.01 | 2.26 2.27", "O1 | -0.02 2.22 0.94 | -0.03 -0.04 -0.04 | 0.00 0.00 | -1.50 -1.48", "O2 | -2.58 2.59 1.10 | -0.01 -0.06 -0.04 | 0.00 0.00 | -1.48 -1.46", "O3 | -1.32 -0.05 -1.00 | 0.65 -0.06 0.04 | 0.00 0.71 | -0.81 -1.00", "O4 | -1.88 0.27 1.59 | 0.01 -0.05 0.02 | 0.00 0.00 | -1.47 -1.47", "O5 | -2.25 2.48 -1.37 | 0.03 0.02 -0.03 | 0.00 0.00 | -1.48 -1.47", "O6 | 2.19 0.35 -1.01 | 0.02 0.00 -0.01 | 0.00 0.02 | -1.39 -1.38", "O7 | 2.81 -2.55 1.11 | -0.02 0.02 -0.01 | 0.00 0.00 | -1.39 -1.40", "O8 | -2.78 0.06 -1.00 | -0.18 0.15 0.14 | 0.00 0.19 | -0.81 -1.33", "O9 | 0.70 -0.41 1.69 | 0.04 -0.04 0.07 | 0.00 0.00 | -1.38 -1.38", "O10 | 0.21 -2.70 -1.52 | 0.01 -0.08 -0.01 | 0.00 0.00 | -1.42 -1.42", "O11 | 0.06 -2.84 1.10 | -0.01 -0.01 0.00 | 0.00 0.00 | -1.39 -1.40", "O12 | 3.01 -2.54 -1.52 | -0.01 0.01 -0.01 | 0.00 0.00 | -1.39 -1.39", "Hf1 | -1.04 -1.51 -2.84 | 0.06 0.03 0.04 | 0.00 0.00 | 2.77 2.78", "Zr1 | -3.95 -1.59 -0.18 | 0.04 0.11 -0.01 | 0.00 0.00 | 2.74 2.74"]}, "curves_in_HSE06": {"columns": "x | Q in u½Å | the cell's energy in eV above its own minimum, of Al_Zr–Y_Zr(0) | of Al_Zr–Y_Zr(-1). Brackets mark a point that the curve leaves out, as one charge's electrons are changing their state there or before it, and a dash one that wasn't obtained.", "points": ["-0.39 | -1.62 | 2.663 | –", "-0.31 | -1.28 | 1.451 | –", "-0.22 | -0.91 | 0.635 | –", "-0.14 | -0.60 | 0.247 | (4.244)", "0.00 | 0.00 | 0.000 | (3.718)", "0.17 | 0.70 | 0.212 | 2.475", "0.33 | 1.40 | 0.678 | 1.382", "0.50 | 2.10 | 1.226 | 0.670", "0.67 | 2.80 | 1.732 | 0.258", "0.83 | 3.49 | 2.113 | 0.056", "1.00 | 4.19 | 2.358 | 0.000", "1.26 | 5.26 | (2.614) | 0.113", "1.57 | 6.60 | (3.112) | 0.702", "1.77 | 7.44 | – | 1.428", "2.00 | 8.37 | – | 2.631"]}, "host_crystal": {"primitive_cell_Å": ["0.0000 5.0511 0.0000", "-0.0077 0.0000 5.0781", "5.2654 0.0000 -0.0080"], "supercell_matrix": [[-2, 1, -1], [1, -2, -1], [-1, -2, 1]], "nearest_image_Å": 12.5, "means_over_directions_in_r²SCAN": {"optical_permittivity": 4.88, "static_permittivity": 23.6, "mean_longitudinal_optical_phonon_meV": 83}, "masses_of_one_band_and_valley_in_HSE06": {"electron": {"density_of_states": 1.8, "harmonic_mean": 1.8}, "hole": {"density_of_states": 2.5, "harmonic_mean": 1.7}}}, "notes_on_the_results": {"notes_with_values_in_HSE06_unless_they_name_another_method": ["This Al_Zr–Y_Zr(0) lies 0.03 eV above the lowest that was found at that charge. The level between the two charges' lowest states is at 1.69 eV from the valence band's edge.", "At the other charge's structure Al_Zr–Y_Zr(0) has a lower electronic state than the one whose values are given: by 0.73 eV in HSE06 (net spin 2 μB), 1.01 eV in DD-r²SCAN (net spin 0 μB), 1.29 eV in HISS (net spin 2 μB) and 0.44 eV in r²SCAN (net spin 2 μB).", "Al_Zr–Y_Zr(-1) is never the lowest charge (a negative U), by at least 0.22 eV: 0 and -2 are equal at 1.47 eV from the valence band's edge.", "When the lowest Al_Zr–Y_Zr(0) was given an electron, it relaxed to a state 0.17 eV above the lowest Al_Zr–Y_Zr(-1).", "In HSE06, DD-r²SCAN, HISS and r²SCAN an atom moves by over 0.6 Å, so one straight vibration describes the change only roughly.", "In DD-r²SCAN the carrier changes its orbital on the defect between the minima. The curves keep to one orbital, so barriers beyond that change are less sure.", "In r²SCAN the relaxation energy of Al_Zr–Y_Zr(0) is from a calculated point that the curves leave out, where the carrier has partly spread. The extended curve passes above it, at 1.84 eV, since the spreading lowers that point and the extension can overshoot."]}, "run_times": ["HSE06 relaxation and search for lower electronic states in our DFT code, 4 runs (144 atoms): 29 to 52 s each on one H100.", "HSE06 in our DFT code: both charges' relaxations, the points of both curves, and the searches for lower electronic states (144 atoms): 312 s on one H100.", "HSE06 relaxation of the perfect supercell, and band edges in the primitive cell, in our DFT code (144 atoms): 24 s on one H200.", "HSE06 electron–phonon couplings with the band edges in our DFT code (144 atoms): 64 s on one H100.", "DD-r²SCAN in our DFT code: both charges' relaxations, the points of both curves, and the searches for lower electronic states (144 atoms): 344 s on one H100.", "DD-r²SCAN relaxation of the perfect supercell, and band edges in the primitive cell, in our DFT code (144 atoms): 24 s on one H200.", "HISS in our DFT code: both charges' relaxations, the points of both curves, and the searches for lower electronic states (144 atoms): 467 s on one H100.", "HISS relaxation of the perfect supercell, and band edges in the primitive cell, in our DFT code (144 atoms): 34 s on one H200.", "r²SCAN in our DFT code: both charges' relaxations, the points of both curves, and the searches for lower electronic states (144 atoms): 1,134 s on 32 vCPUs (Intel Xeon 6975P-C).", "r²SCAN relaxation of the perfect supercell, and band edges in the primitive cell, in our DFT code (144 atoms): 17 s on 32 vCPUs (AMD EPYC)."]}